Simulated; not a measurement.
{"formula": "Nb3Fe5Co3Al", "space_group": "P3m1", "property": "Bader charges", "method": {"name": "r²SCAN, with Bader's analysis of the density", "program": "our DFT code", "known_error": "In our tests on over 100 crystals, our DFT code's and VASP's mean charges of an element differed by 0.01 e in the median, and by about 0.3 e at most, in perchlorates, where our DFT code's match a calculation with all the electrons."}, "notes": ["Sites are numbered by element in the order of the structure's list, and are given only where an element's atoms differ by 0.05 e or more.", "A Bader charge is not an oxidation state: in a salt it's usually smaller, and in an alloy it also counts how the atoms share the space.", "Our own script averages the atoms' charges, and gives any maximum of the density on a bond between two like atoms of a non-metal or metalloid to those atoms.", "Electrons between the atoms, as in an electride, count as an atom's unless the density has a maximum there.", "The remaining notes are on the crystal's structure and ground state.", "r²SCAN puts the magnetic metals Cr, Fe and Co too low in energy beside many of their compounds, so one that has been made can seem unstable, most of all where that element is among its competing phases.", "r²SCAN can give a metal moments that are too large, or that the real one lacks, and can choose the wrong order."], "values": {"mean_charges_e": {"Nb": 0.91, "Fe": -0.39, "Co": -0.61, "Al": 1.04}, "charges_of_unlike_sites_e": {"Fe1": -0.25, "Fe2": -0.32, "Fe3": -0.45}, "mean_basin_volumes_Å3": {"Nb": 14.6, "Fe": 12.9, "Co": 12.9, "Al": 10.2}}, "structure": {"cell": {"a": 4.838, "c": 7.752}, "sites": [["Nb", "1a", 0, 0, 0], ["Nb", "1a", 0, 0, 0.3809], ["Nb", "1b", "1/3", "2/3", 0.506], ["Fe", "1c", "2/3", "1/3", 0.426], ["Fe", "1c", "2/3", "1/3", 0.9483], ["Fe", "3d", 0.8344, 0.1656, 0.6913], ["Co", "3d", 0.4939, 0.5061, 0.188], ["Al", "1b", "1/3", "2/3", 0.8822]], "relaxed_in": "r²SCAN", "starting_structure": "a calculated one, made by putting other elements into a structure from the Materials Project or the Crystallography Open Database and relaxing it with the learned potential PET-OMat"}, "ground_state": {"method": "r²SCAN", "program": "our DFT code", "energy_above_hull_meV_per_atom": 118, "magnetic_order": "ferrimagnetic"}, "run_times": {"this_property": ["Our DFT code, r²SCAN single point with Bader charges (12 atoms, 800 k-points, spin-polarised): 88 s on 16 vCPUs (AMD EPYC)."]}}